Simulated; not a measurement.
{"material": "amorphous Al₅₆B₂₂Y₂₂ oxide", "nominal_atomic_percent": {"Al": 22.4, "B": 8.8, "O": 60.0, "Y": 8.8}, "how_its_cells_were_made": "The learned potential PET-MAD-S 1.6 cooled 6 melts of about 100 atoms (starting temperature 3800 to 4200 K) at 100 to 120 K/ps, with its pressure corrected to DFT's, to 45% of their starting temperature, and then to 300 K in a few ps. VASP, in r²SCAN+rVV10 without spin, then relaxed each glass's atoms and volume at 0 K. Springs kept the hot anions from pairing. So fast a quench leaves more disorder than a real glass has, and the composition may really crystallise or unmix.", "cell": "Number 5 of 6. One cell's values scatter about the glass's.", "atoms_in_the_cell": {"Al": 22, "B": 9, "O": 60, "Y": 9}, "structure": {"method": "A learned potential's quench, last relaxed in r²SCAN+rVV10 by our DFT code.", "cubic_cell_side_angstrom": 10.439, "positions_angstrom": {"Al": [[7.9, 10.41, 7.22], [3.25, 2.17, 2.48], [6.16, 7.29, 2.0], [5.28, 0.81, 9.07], [5.35, 5.66, 9.59], [0.46, 3.27, 1.43], [4.88, 3.08, 0.0], [8.43, 0.81, 4.8], [4.37, 8.13, 0.09], [5.09, 5.45, 6.54], [9.59, 6.17, 7.69], [1.6, 4.62, 9.11], [3.7, 3.09, 8.06], [6.98, 3.69, 8.34], [9.36, 5.06, 3.46], [0.07, 0.96, 2.66], [3.24, 7.8, 6.04], [10.4, 9.03, 6.89], [7.75, 3.76, 5.27], [5.59, 1.57, 4.21], [5.2, 0.02, 1.32], [2.99, 3.31, 5.3]], "B": [[0.11, 2.73, 4.79], [7.22, 9.94, 2.6], [2.41, 5.99, 4.25], [1.79, 7.27, 8.08], [1.31, 8.1, 0.26], [6.45, 5.42, 4.07], [9.73, 7.2, 5.05], [4.34, 0.81, 6.54], [10.38, 10.08, 9.94]], "O": [[9.77, 6.72, 3.72], [5.64, 2.52, 8.23], [6.99, 0.15, 8.73], [8.5, 0.08, 3.05], [4.58, 9.86, 10.13], [9.23, 6.33, 5.97], [1.12, 9.3, 9.94], [2.67, 4.65, 3.99], [4.04, 3.4, 1.54], [10.42, 0.87, 9.38], [7.21, 2.21, 4.57], [4.45, 10.43, 7.63], [3.79, 4.28, 6.6], [9.61, 3.77, 4.66], [6.12, 4.77, 5.24], [8.12, 3.83, 6.95], [3.73, 1.84, 9.46], [4.89, 7.15, 6.16], [5.86, 1.58, 0.39], [2.4, 6.79, 3.12], [0.31, 7.37, 0.75], [6.03, 0.28, 3.07], [3.45, 1.85, 6.6], [7.02, 9.89, 1.15], [3.96, 4.42, 9.48], [3.53, 8.96, 4.77], [7.63, 4.87, 3.63], [7.68, 7.0, 1.06], [8.85, 1.27, 6.55], [10.14, 8.47, 5.24], [6.42, 4.33, 10.25], [5.5, 7.47, 9.32], [8.88, 9.08, 7.79], [4.86, 8.6, 1.84], [10.09, 1.51, 4.3], [7.17, 8.54, 3.1], [9.81, 4.57, 1.89], [4.07, 2.45, 4.05], [2.66, 8.26, 7.64], [1.46, 4.24, 0.39], [6.02, 5.21, 7.96], [2.22, 6.24, 8.81], [1.48, 2.28, 2.52], [9.75, 1.94, 1.4], [3.62, 0.53, 2.06], [5.15, 0.53, 5.51], [1.84, 3.13, 8.22], [8.41, 3.04, 9.36], [0.96, 10.41, 7.02], [7.48, 9.9, 5.58], [0.69, 9.8, 2.48], [1.23, 2.89, 5.46], [8.37, 6.51, 8.86], [5.78, 6.42, 3.51], [2.21, 6.5, 5.49], [9.27, 9.62, 0.15], [10.33, 4.82, 8.56], [2.64, 7.85, 0.56], [0.46, 7.45, 7.73], [4.89, 6.32, 0.89]], "Y": [[8.12, 1.21, 0.13], [8.58, 5.13, 0.05], [10.09, 2.6, 7.81], [3.04, 5.38, 1.55], [2.72, 9.01, 2.8], [7.54, 8.38, 9.53], [2.37, 0.23, 8.51], [5.77, 8.79, 4.84], [9.39, 8.39, 2.2]]}}, "density": {"method": "The volume that VASP's r²SCAN+rVV10 gave after the learned potential's quench.", "known_error": "It was 4% from the measured density (root mean square) in 45 oxide glasses and dense films.", "g_per_cm3": 3.58}, "thermal_conductivity": {"method": "Calculated by the harmonic theory of Allen and Feldman, in r²SCAN+rVV10 without spin, by our plane-wave PAW DFT code. That relaxed the cell's atoms again at its volume, to 0.003 eV/Å, and found its force constants by perturbation theory, at 500 eV and Γ. They were interpolated to 4×4×4 wavevectors, with the long-ranged forces of the Born charges. A mode's diffusivity sums its couplings to the others by the heat flux, and we gave that sum's delta function a Gaussian's standard deviation of 1.4 meV, which is four spacings of the lower half of the modes. The modes have Bose–Einstein statistics, and the structure is frozen at every temperature. Anharmonicity, the long free paths of sound waves, any electrons' heat and a film's interfaces are left out.", "known_error": "It usually reads low, and it failed its check on films. For about 55 bulk oxide glasses at room temperature, it gave a median 0.8 of the measured value, and 0.65 to 1.1 for eight in ten. About a quarter of those were measured as diffusivities, which we multiplied by our own heat capacities. For 19 oxide and nitride films the median was 0.8 too, but that range was 0.5 to 1.6, and it predicted the changes between one laboratory's films no better than assuming none. In–Zn and In–Ga–Zn oxides read 0.45 to 0.75, and no oxide of Hf or Zr could be checked. Other temperatures are nearly unchecked, and the cold values can be much lower still, as Si₃N₄'s was at 100 K.", "at_300_k_w_per_m_k": 0.997, "along_x_y_and_z_at_300_k_w_per_m_k": [0.934, 1.07, 0.986], "by_temperature_w_per_m_k": {"100 K": 0.449, "150 K": 0.657, "200 K": 0.808, "250 K": 0.918, "300 K": 0.997, "400 K": 1.1, "500 K": 1.16, "600 K": 1.19}}, "dielectric_response": {"method": "Perturbation theory in r²SCAN+rVV10 by our DFT code, on a shifted 2×2×2 mesh, with the ions' part from the harmonic modes at Γ. One soft mode can dominate that part in a cell.", "known_error": "These weren't themselves checked against measurements. In 356 oxide cells both constants were a median 2% above those of a method in VASP, whose static constant erred by about 25% against measured oxides. That one was 1.6 to 1.8 times too high for five of nine films with much La or Zr, and only 0.4 to 0.6 of the four highest measured constants, those of Nb₂O₅, SrTa₂O₆, LaLuO₃ and a bismuth borate.", "electronic_dielectric_constant": 2.99, "static_dielectric_constant": 9.6, "mean_born_charges_e": {"Al": 2.8, "B": 2.17, "O": -1.9, "Y": 3.64}}, "run_times": ["r²SCAN+rVV10 relaxation, perturbation theory with a field and Allen–Feldman sums in our DFT code (100 atoms): 408 s on 16 vCPUs (AMD EPYC)."]}